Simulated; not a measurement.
{"formula": "KCu2SnF8", "space_group": "P-1", "property": "relaxed structure and formation energy", "method": {"name": "r²SCAN+U (U = 3 eV on Cu)", "program": "dft", "known_error": "On oxides, oxysalts and halides of mono- and divalent Cu in our tests, each left out of the fit of its elements' energies, it missed measured formation enthalpies by 0.02 eV per atom on average. Its competing phases and elements may have used any of our builds. Put on one zero, their energies agreed within 0.13 meV per atom in nine of ten, but about one magnetic run in fifty ended in another state."}, "notes": ["A learned potential took the relaxation's first steps, and DFT finished it. No distortion of lower symmetry was looked for, except any that an order of spins or orbitals brings, so the crystal may be unstable against one.", "The values with spin–orbit coupling rest on a further run, with no atom moved and the spins started along c. All the others leave it out.", "The hull is built from a list of measured and predicted phases of these elements, in the same method. Most of those were relaxed by a learned potential and then loosely by DFT, which in a few left the potential's cell as it was.", "The energies of the metals with a U, and of O₂, F₂ and Cl₂, each have a shift that is fitted to measured formation enthalpies.", "The states at the Fermi level are averaged over about 0.1 eV.", "A label such as F1 counts that element's sites, in the structure's order.", "The formation energy is relative to bcc K, Cu's fitted energy, grey Sn and F₂'s fitted energy.", "Our list of phases has no other structure of this formula, so none was compared.", "r²SCAN+U can choose the wrong magnetic order, or give one to a crystal that really has none."], "caution": "Some of these results are doubtful; see the notes after them.", "structure": {"cell": {"a": 4.815, "b": 5.248, "c": 7.49, "alpha": 75.74, "beta": 79.74, "gamma": 81.11}, "sites": [["K", "1a", 0, 0, 0], ["Cu", "2i", 0.4383, 0.4731, 0.2135], ["Sn", "1b", 0, 0, 0.5], ["F", "2i", 0.1485, 0.7543, 0.7163], ["F", "2i", 0.2167, 0.7883, 0.3242], ["F", "2i", 0.3057, 0.2312, 0.4548], ["F", "2i", 0.426, 0.2771, 1.0125]], "relaxed_in": "r²SCAN+U (U = 3 eV on Cu)", "before_relaxation": {"source": "a calculated one from the Alexandria database", "space_group": "P-1", "cell": {"a": 4.976, "b": 5.3, "c": 7.532, "alpha": 77.51, "beta": 81.22, "gamma": 82.65}, "sites": [["K", "1a", 0, 0, 0], ["Cu", "2i", 0.4367, 0.4702, 0.2125], ["Sn", "1b", 0, 0, 0.5], ["F", "2i", 0.1609, 0.7687, 0.7136], ["F", "2i", 0.1999, 0.7826, 0.3223], ["F", "2i", 0.3039, 0.2361, 0.4453], ["F", "2i", 0.4108, 0.2862, 0.9997]]}}, "values": {"formation_energy_eV_per_atom": -2.301, "energy_above_hull_meV_per_atom": 98, "band_gap_eV": 0.0, "states_at_fermi_level_per_eV_per_atom": 0.38, "unenhanced_sommerfeld_coefficient_mJ_per_K2_per_mol_of_atoms": 0.89, "density_g_per_cm3": 4.05, "volume_Å3_per_atom": 14.94, "magnetic_order": "ferromagnetic", "kind_of_order_is_decided_in_this_method": false, "net_moment_μB_per_formula_unit": 1.0, "formation_energy_with_spin_orbit_eV_per_atom": -2.299, "band_gap_with_spin_orbit_eV": 0.0, "states_at_fermi_level_with_spin_orbit_per_eV_per_atom": 0.38, "dimensions_of_bonding": 3, "is_polar": false, "nearest_neighbours_Å": {"Cu–F": 1.95, "Sn–F": 1.97, "K–F": 2.69}, "neighbours": {"K": "8 F at 2.69 to 2.91 Å", "Cu": "5 F at 1.95 to 2.23 Å", "Sn": "6 F (2 at 1.97 and 4 at 1.98 Å) [SnF₆ octahedron, angles 86 to 94°]", "F1 and F2": "1 Sn at 1.97 to 1.98 Å, 1 Cu at 2.09 to 2.23 Å (Sn–F–Cu 138 to 162°) and 1 K at 2.69 to 2.73 Å", "F3": "1 Sn at 1.98 Å and 1 Cu at 2.00 Å (Sn–F–Cu 126°)", "F4": "2 Cu at 1.95 and 2.03 Å (102° apart) and 2 K at 2.72 and 2.91 Å"}, "shortest_distances_of_other_pairs_Å": {"Cu–Cu": 3.1, "K–Cu": 3.45, "Cu–Sn": 3.55, "K–Sn": 3.74}, "lowest_mixture_of_other_formulas": [{"formula": "K2SnF6", "space_group": "P-3m1", "share_of_atoms": 0.375, "formation_energy_eV_per_atom": -3.003, "structure_is_from": "the Materials Project"}, {"formula": "CuSnF6", "space_group": "P-1", "share_of_atoms": 0.333, "formation_energy_eV_per_atom": -2.41, "structure_is_from": "the Materials Project"}, {"formula": "CuF2", "space_group": "P2_1/c", "share_of_atoms": 0.25, "formation_energy_eV_per_atom": -1.878, "structure_is_from": "the Materials Project"}, {"formula": "Cu", "share_of_atoms": 0.042}], "energy_above_that_mixture_meV_per_atom": 98}, "notes_on_the_results": {"notes": ["Through its 5 F, Cu shares an edge with 1 Cu, and corners with 3 Sn. Through its 6 F, Sn shares corners with 6 Cu. That count leaves out K.", "The lowest calculated mixture of competing phases rests on the fitted energy of Cu, with which that metal's compounds are usually off by 0.1 eV for each of its atoms, and seldom by over 0.3. Alloys and other metal-rich compounds of Cu are left out in r²SCAN+U, and one of them might lower the mixture.", "The magnetic order is undecided, since the lowest states are too close to rank with confidence.", "Occupations of the d shells' natural orbitals, out of 1 for each spin, with U = 3 eV on Cu: Cu, majority 1.00 × 3, 0.99 × 2 and minority 1.00 × 3, 0.99, 0.58.", "The electrons with a U may settle in several states, and this is the lowest that a search found in this cell.", "Its Fermi level lies about 0.2 eV above a gap of about 1.9 eV, with 1 electron between them for every 12 atoms, and about 0.2 eV below a gap of about 0.8 eV, with 1 hole between them for every 12 atoms.", "The crystal comes out as a metal with its U, which suits insulators: a U favours moments, and an order of charges or orbitals that would open a gap can be missed."]}, "run_times": {"relaxation_and_ground_state": ["The learned potential PET-MAD, first guess at the structure, which DFT may not use (12 atoms): 10 s on 4 vCPUs (AMD EPYC).", "r²SCAN+U single point, 5 runs (12 atoms): from 12 s (32 k-points, spin-polarised, light settings) to 55 s (60 k-points, spin-polarised) on 4 vCPUs (Intel Xeon), summing to 2.2 min.", "r²SCAN+U single point, 26 runs (spin-polarised): from 9 s (24 atoms, 60 k-points, light settings) to 5.3 min (48 atoms, 144 k-points) on 16 vCPUs (Intel Xeon), summing to 15 min.", "r²SCAN+U search for the lowest filling of the orbitals, 2 runs (12 atoms, 18 k-points, spin-polarised, light settings): 34 to 49 s each on 4 vCPUs (Intel Xeon).", "r²SCAN+U relaxation, 2 runs (spin-polarised): 37 s (12 atoms, 224 k-points, 6 steps) and 4.3 min (48 atoms, 60 k-points, 7 steps) on 16 vCPUs (Intel Xeon).", "r²SCAN+U single point with band energies, 2 runs (12 atoms, 576 k-points, spin-polarised): 69 s (bands at 658 k-points) and 86 s (bands at 29 k-points) on 16 vCPUs (Intel Xeon).", "r²SCAN+U single point with density of states (12 atoms, 120 k-points, 960-point k-mesh for the density of states, spin-polarised): 24 s on 16 vCPUs (Intel Xeon).", "r²SCAN+U+SOC single point with density of states (12 atoms, 120 k-points, 960-point k-mesh for the density of states): 3.0 min on 16 vCPUs (Intel Xeon).", "Together these used 7.1 vCPU-hours."]}}